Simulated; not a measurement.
{"material": "amorphous Sr₀.₅Ta₀.₅O₁.₀₇N₀.₄₆ on 4H-SiC", "family": "amorphous insulators on GaN and silicon carbide", "design": {"channel": "4H-SiC", "host": "Ta", "guest": "Sr", "share": 0.5, "nitrogen": 0.3}, "what": "one periodic stack of amorphous Sr₀.₅Ta₀.₅O₁.₀₇N₀.₄₆ and 4H-SiC(0001), with two interfaces", "formula": "Sr19Ta19C120H24N21O47Si120", "method": "Quenched from the melt with the learned potential PET-MAD, and partly relaxed in r²SCAN with the channel's inner planes held. The barriers use this stack's line-up, HSE06 edges for the channel, and dielectric-dependent PBE0 edges for the vibrating glass. The channel is two mirrored halves, whose backs are capped with hydrogen and face each other across a gap.", "check_against_measurements": {"summary": "Barriers for holes were compared with 18 photoemission values from three groups, mostly of simple oxides on GaN. A change of insulator within one group's values was 0.63 eV off, against 1.03 eV for predicting no change, but among the metal oxides alone it was hardly better than predicting no change. Barriers for electrons failed the same check (1.6 eV off, no better than no change), and oxynitrides, the interface's own dipole and the other properties are unchecked.", "properties": {"barrier for holes": {"bar": "missed, with an error in a change of 0.63 eV, where 0.5 was allowed and predicting no change gives 1.03", "least_change_taken_as_resolved": "0.65 eV"}}, "failed": {"barrier for electrons": "an error in a change of 1.63 eV, against a bar of 0.50 and 1.60 for predicting no change"}}, "known_limit": "Against 12 measured cases on GaN and SiC, ten of this method's conduction edges were within about 0.8 eV, as often high as low. MgO's was about 3 eV too low, and that of an oxide of Al and Ti 1.5 eV too high. So a change in the barrier for electrons between insulators was no better than predicting none.", "caveats": ["By our own rule, a cell is partly crystallised if its cations' strongest Bragg peak is over half a perfect crystal's. Glassy ones have 0.15 to 0.4 of it, and some lie between.", "The hybrid's gaps of these glasses can miss those of real films by about 2 eV either way. Silica's is 9.9 eV against a measured 8.9 (Afanas'ev and Stesmans, 2000), and MgO's barriers on GaN are 2.3 eV for holes and 0.1 for electrons, against a measured 1.2 and 2.8 (Supardan and colleagues, 2019)."], "quench_ps": 13.8, "partly_crystallised": false, "strongest_bragg_peak_of_the_cations": 0.263, "barriers_ev": {"electrons": 0.636, "holes": 0.905}, "r2scan_gap_at_one_k_point_ev": 1.683, "largest_force_left_ev_angstrom": 0.11, "structure_from_learned_potential": {"lattice_angstrom": [[9.228, 5.328, 0.0], [-9.228, 5.328, 0.0], [0.0, 0.0, 47.107]], "sites_fractional": [["Si", 0.0023, 0.5021, 0.5849], ["Si", 0.1703, 0.8409, 0.5837], ["Si", 0.0018, 0.0023, 0.5814], ["Si", 0.169, 0.3381, 0.5814], ["Si", 0.3333, 0.6676, 0.5805], ["Si", 0.3359, 0.1697, 0.5836], ["Si", 0.504, 0.4996, 0.5799], ["Si", 0.666, 0.8299, 0.5801], ["Si", 0.4986, 0.9994, 0.5813], ["Si", 0.6681, 0.3316, 0.5813], ["Si", 0.838, 0.668, 0.583], ["Si", 0.8367, 0.1671, 0.5819], ["C", 0.167, 0.6691, 0.5696], ["C", 0.3361, 0.0034, 0.5686], ["C", 0.1681, 0.1696, 0.5691], ["C", 0.3366, 0.5022, 0.5678], ["C", 0.5005, 0.8337, 0.5682], ["C", 0.5024, 0.3331, 0.5679], ["C", 0.6703, 0.6669, 0.568], ["C", 0.8332, 0.9997, 0.5684], ["C", 0.6685, 0.1651, 0.5688], ["C", 0.8359, 0.5001, 0.5692], ["C", 0.0015, 0.8355, 0.569], ["C", 0.0004, 0.3348, 0.5692], ["Si", 0.166, 0.667, 0.529], ["Si", 0.3335, 0.0006, 0.5287], ["Si", 0.167, 0.167, 0.5287], ["Si", 0.3337, 0.5002, 0.5279], ["Si", 0.4996, 0.8334, 0.528], ["Si", 0.5003, 0.3329, 0.5282], ["Si", 0.6677, 0.6665, 0.528], ["Si", 0.8335, 0.0002, 0.5281], ["Si", 0.667, 0.1666, 0.5283], ["Si", 0.8342, 0.5003, 0.5289], ["Si", 0.0003, 0.8335, 0.5288], ["Si", 0.9997, 0.3337, 0.5287], ["C", 0.1667, 0.5, 0.515], ["C", 0.3333, 0.8333, 0.515], ["C", 0.1667, 1.0, 0.515], ["C", 0.3333, 0.3333, 0.515], ["C", 0.5, 0.6667, 0.515], ["C", 0.5, 0.1667, 0.515], ["C", 0.6667, 0.5, 0.515], ["C", 0.8333, 0.8333, 0.515], ["C", 0.6667, 1.0, 0.515], ["C", 0.8333, 0.3333, 0.515], ["C", 0.0, 0.6667, 0.515], ["C", 0.0, 0.1667, 0.515], ["Si", 0.1667, 0.5, 0.4748], ["Si", 0.3333, 0.8333, 0.4748], ["Si", 0.1667, 1.0, 0.4748], ["Si", 0.3333, 0.3333, 0.4748], ["Si", 0.5, 0.6667, 0.4748], ["Si", 0.5, 0.1667, 0.4748], ["Si", 0.6667, 0.5, 0.4748], ["Si", 0.8333, 0.8333, 0.4748], ["Si", 0.6667, 1.0, 0.4748], ["Si", 0.8333, 0.3333, 0.4748], ["Si", 0.0, 0.6667, 0.4748], ["Si", 0.0, 0.1667, 0.4748], ["C", 0.1667, 0.6667, 0.4615], ["C", 0.3333, 0.0, 0.4615], ["C", 0.1667, 0.1667, 0.4615], ["C", 0.3333, 0.5, 0.4615], ["C", 0.5, 0.8333, 0.4615], ["C", 0.5, 0.3333, 0.4615], ["C", 0.6667, 0.6667, 0.4615], ["C", 0.8333, 0.0, 0.4615], ["C", 0.6667, 0.1667, 0.4615], ["C", 0.8333, 0.5, 0.4615], ["C", 0.0, 0.8333, 0.4615], ["C", 0.0, 0.3333, 0.4615], ["Si", 0.1667, 0.6667, 0.4214], ["Si", 0.3333, 0.0, 0.4214], ["Si", 0.1667, 0.1667, 0.4214], ["Si", 0.3333, 0.5, 0.4214], ["Si", 0.5, 0.8333, 0.4214], ["Si", 0.5, 0.3333, 0.4214], ["Si", 0.6667, 0.6667, 0.4214], ["Si", 0.8333, 0.0, 0.4214], ["Si", 0.6667, 0.1667, 0.4214], ["Si", 0.8333, 0.5, 0.4214], ["Si", 0.0, 0.8333, 0.4214], ["Si", 0.0, 0.3333, 0.4214], ["C", 1.0, 0.5, 0.4081], ["C", 0.1667, 0.8333, 0.4081], ["C", 0.0, 0.0, 0.4081], ["C", 0.1667, 0.3333, 0.4081], ["C", 0.3333, 0.6667, 0.4081], ["C", 0.3333, 0.1667, 0.4081], ["C", 0.5, 0.5, 0.4081], ["C", 0.6667, 0.8333, 0.4081], ["C", 0.5, 1.0, 0.4081], ["C", 0.6667, 0.3333, 0.4081], ["C", 0.8333, 0.6667, 0.4081], ["C", 0.8333, 0.1667, 0.4081], ["Si", 1.0, 0.5, 0.3679], ["Si", 0.1667, 0.8333, 0.3679], ["Si", 0.0, 0.0, 0.3679], ["Si", 0.1667, 0.3333, 0.3679], ["Si", 0.3333, 0.6667, 0.3679], ["Si", 0.3333, 0.1667, 0.3679], ["Si", 0.5, 0.5, 0.3679], ["Si", 0.6667, 0.8333, 0.3679], ["Si", 0.5, 1.0, 0.3679], ["Si", 0.6667, 0.3333, 0.3679], ["Si", 0.8333, 0.6667, 0.3679], ["Si", 0.8333, 0.1667, 0.3679], ["C", 0.1667, 0.6667, 0.3546], ["C", 0.3333, 0.0, 0.3546], ["C", 0.1667, 0.1667, 0.3546], ["C", 0.3333, 0.5, 0.3546], ["C", 0.5, 0.8333, 0.3546], ["C", 0.5, 0.3333, 0.3546], ["C", 0.6667, 0.6667, 0.3546], ["C", 0.8333, 0.0, 0.3546], ["C", 0.6667, 0.1667, 0.3546], ["C", 0.8333, 0.5, 0.3546], ["C", 0.0, 0.8333, 0.3546], ["C", 0.0, 0.3333, 0.3546], ["H", 0.1667, 0.6667, 0.3318], ["H", 0.3333, 0.0, 0.3318], ["H", 0.1667, 0.1667, 0.3318], ["H", 0.3333, 0.5, 0.3318], ["H", 0.5, 0.8333, 0.3318], ["H", 0.5, 0.3333, 0.3318], ["H", 0.6667, 0.6667, 0.3318], ["H", 0.8333, 0.0, 0.3318], ["H", 0.6667, 0.1667, 0.3318], ["H", 0.8333, 0.5, 0.3318], ["H", 0.0, 0.8333, 0.3318], ["H", 0.0, 0.3333, 0.3318], ["Si", 0.9986, 0.5026, 0.9996], ["Si", 0.1674, 0.8409, 1.0], ["Si", 0.9992, 0.0035, 0.9975], ["Si", 0.1666, 0.3357, 0.0089], ["Si", 0.3292, 0.6703, 0.9992], ["Si", 0.338, 0.17, 0.0018], ["Si", 0.4943, 0.5005, 0.002], ["Si", 0.6655, 0.8326, 0.999], ["Si", 0.4961, 0.9976, 0.9993], ["Si", 0.6608, 0.3392, 0.9973], ["Si", 0.8373, 0.6683, 0.997], ["Si", 0.8299, 0.1662, 0.9969], ["C", 0.1647, 0.6712, 0.013], ["C", 0.3336, 0.0022, 0.0143], ["C", 0.1672, 0.1676, 0.0134], ["C", 0.3306, 0.5053, 0.015], ["C", 0.4991, 0.8335, 0.0133], ["C", 0.4997, 0.3367, 0.0143], ["C", 0.6683, 0.6664, 0.0124], ["C", 0.8326, 0.0021, 0.0118], ["C", 0.6646, 0.1704, 0.0108], ["C", 0.8304, 0.5007, 0.0121], ["C", 0.9987, 0.8369, 0.0121], ["C", 0.9972, 0.3329, 0.013], ["Si", 0.1665, 0.6682, 0.0531], ["Si", 0.3337, 0.9999, 0.0538], ["Si", 0.1664, 0.1655, 0.0543], ["Si", 0.3337, 0.5022, 0.0549], ["Si", 0.5, 0.8337, 0.0531], ["Si", 0.5012, 0.3339, 0.0539], ["Si", 0.6682, 0.6669, 0.0529], ["Si", 0.8327, 0.9999, 0.0525], ["Si", 0.6662, 0.1674, 0.0522], ["Si", 0.8322, 0.5004, 0.0526], ["Si", 0.9989, 0.8333, 0.0527], ["Si", 0.9983, 0.333, 0.054], ["C", 0.1667, 0.5, 0.0667], ["C", 0.3333, 0.8333, 0.0667], ["C", 0.1667, 1.0, 0.0667], ["C", 0.3333, 0.3333, 0.0667], ["C", 0.5, 0.6667, 0.0667], ["C", 0.5, 0.1667, 0.0667], ["C", 0.6667, 0.5, 0.0667], ["C", 0.8333, 0.8333, 0.0667], ["C", 0.6667, 1.0, 0.0667], ["C", 0.8333, 0.3333, 0.0667], ["C", 0.0, 0.6667, 0.0667], ["C", 0.0, 0.1667, 0.0667], ["Si", 0.1667, 0.5, 0.1069], ["Si", 0.3333, 0.8333, 0.1069], ["Si", 0.1667, 1.0, 0.1069], ["Si", 0.3333, 0.3333, 0.1069], ["Si", 0.5, 0.6667, 0.1069], ["Si", 0.5, 0.1667, 0.1069], ["Si", 0.6667, 0.5, 0.1069], ["Si", 0.8333, 0.8333, 0.1069], ["Si", 0.6667, 1.0, 0.1069], ["Si", 0.8333, 0.3333, 0.1069], ["Si", 0.0, 0.6667, 0.1069], ["Si", 0.0, 0.1667, 0.1069], ["C", 0.1667, 0.6667, 0.1203], ["C", 0.3333, 0.0, 0.1203], ["C", 0.1667, 0.1667, 0.1203], ["C", 0.3333, 0.5, 0.1203], ["C", 0.5, 0.8333, 0.1203], ["C", 0.5, 0.3333, 0.1203], ["C", 0.6667, 0.6667, 0.1203], ["C", 0.8333, 0.0, 0.1203], ["C", 0.6667, 0.1667, 0.1203], ["C", 0.8333, 0.5, 0.1203], ["C", 0.0, 0.8333, 0.1203], ["C", 0.0, 0.3333, 0.1203], ["Si", 0.1667, 0.6667, 0.1604], ["Si", 0.3333, 0.0, 0.1604], ["Si", 0.1667, 0.1667, 0.1604], ["Si", 0.3333, 0.5, 0.1604], ["Si", 0.5, 0.8333, 0.1604], ["Si", 0.5, 0.3333, 0.1604], ["Si", 0.6667, 0.6667, 0.1604], ["Si", 0.8333, 0.0, 0.1604], ["Si", 0.6667, 0.1667, 0.1604], ["Si", 0.8333, 0.5, 0.1604], ["Si", 0.0, 0.8333, 0.1604], ["Si", 0.0, 0.3333, 0.1604], ["C", 1.0, 0.5, 0.1736], ["C", 0.1667, 0.8333, 0.1736], ["C", 0.0, 0.0, 0.1736], ["C", 0.1667, 0.3333, 0.1736], ["C", 0.3333, 0.6667, 0.1736], ["C", 0.3333, 0.1667, 0.1736], ["C", 0.5, 0.5, 0.1736], ["C", 0.6667, 0.8333, 0.1736], ["C", 0.5, 1.0, 0.1736], ["C", 0.6667, 0.3333, 0.1736], ["C", 0.8333, 0.6667, 0.1736], ["C", 0.8333, 0.1667, 0.1736], ["Si", 1.0, 0.5, 0.2138], ["Si", 0.1667, 0.8333, 0.2138], ["Si", 0.0, 0.0, 0.2138], ["Si", 0.1667, 0.3333, 0.2138], ["Si", 0.3333, 0.6667, 0.2138], ["Si", 0.3333, 0.1667, 0.2138], ["Si", 0.5, 0.5, 0.2138], ["Si", 0.6667, 0.8333, 0.2138], ["Si", 0.5, 1.0, 0.2138], ["Si", 0.6667, 0.3333, 0.2138], ["Si", 0.8333, 0.6667, 0.2138], ["Si", 0.8333, 0.1667, 0.2138], ["C", 0.1667, 0.6667, 0.2272], ["C", 0.3333, 0.0, 0.2272], ["C", 0.1667, 0.1667, 0.2272], ["C", 0.3333, 0.5, 0.2272], ["C", 0.5, 0.8333, 0.2272], ["C", 0.5, 0.3333, 0.2272], ["C", 0.6667, 0.6667, 0.2272], ["C", 0.8333, 0.0, 0.2272], ["C", 0.6667, 0.1667, 0.2272], ["C", 0.8333, 0.5, 0.2272], ["C", 0.0, 0.8333, 0.2272], ["C", 0.0, 0.3333, 0.2272], ["H", 0.1667, 0.6667, 0.2499], ["H", 0.3333, 0.0, 0.2499], ["H", 0.1667, 0.1667, 0.2499], ["H", 0.3333, 0.5, 0.2499], ["H", 0.5, 0.8333, 0.2499], ["H", 0.5, 0.3333, 0.2499], ["H", 0.6667, 0.6667, 0.2499], ["H", 0.8333, 0.0, 0.2499], ["H", 0.6667, 0.1667, 0.2499], ["H", 0.8333, 0.5, 0.2499], ["H", 0.0, 0.8333, 0.2499], ["H", 0.0, 0.3333, 0.2499], ["Sr", 0.247, 0.0853, 0.8097], ["Ta", 0.678, 0.1635, 0.6405], ["O", 0.8673, 0.4017, 0.912], ["N", 0.8309, 0.6573, 0.6196], ["O", 0.2089, 0.8327, 0.814], ["Sr", 0.1924, 0.0793, 0.6556], ["O", 0.2516, 0.2445, 0.8585], ["O", 0.183, 0.8678, 0.965], ["O", 0.5536, 0.9505, 0.8091], ["Sr", 0.0245, 0.3527, 0.6584], ["O", 0.3593, 0.0665, 0.8545], ["O", 0.3707, 0.0918, 0.7621], ["N", 0.0475, 0.9579, 0.7604], ["Ta", 0.6619, 0.5118, 0.8823], ["Ta", 0.4607, 0.8212, 0.6478], ["O", 0.3282, 0.8391, 0.6683], ["O", 0.1852, 0.8716, 0.7139], ["O", 0.455, 0.3559, 0.7954], ["O", 0.4456, 0.6049, 0.7298], ["O", 0.9053, 0.9626, 0.6716], ["N", 0.5516, 0.5587, 0.9154], ["O", 0.1819, 0.3685, 0.6157], ["N", 0.6638, 0.3192, 0.6186], ["Sr", 0.6801, 0.7837, 0.8197], ["O", 0.7348, 0.8761, 0.8747], ["O", 0.8391, 0.1756, 0.9628], ["O", 0.8394, 0.6415, 0.9017], ["O", 0.0079, 0.5027, 0.6191], ["Ta", 0.2221, 0.0269, 0.7357], ["Sr", 0.1824, 0.8106, 0.8679], ["Ta", 0.6368, 0.4269, 0.7793], ["Ta", 0.4776, 0.3748, 0.9374], ["O", 0.4784, 0.9832, 0.965], ["Sr", 0.0717, 0.3329, 0.9391], ["O", 0.2582, 0.1727, 0.7102], ["Ta", 0.9374, 0.4046, 0.8716], ["N", 0.7603, 0.637, 0.7853], ["O", 0.6642, 0.8229, 0.6156], ["Sr", 0.589, 0.0662, 0.7634], ["N", 0.5302, 0.3102, 0.8967], ["Sr", 0.3114, 0.5105, 0.8574], ["N", 0.4748, 0.8122, 0.9164], ["Sr", 0.8347, 0.4703, 0.7102], ["O", 0.058, 0.5352, 0.6885], ["O", 0.5863, 0.5729, 0.8539], ["Sr", 0.006, 0.4594, 0.8007], ["O", 0.3468, 0.6684, 0.6162], ["Sr", 0.8383, 0.8428, 0.9247], ["N", 0.9283, 0.0093, 0.8118], ["Sr", 0.6771, 0.806, 0.7124], ["Ta", 0.569, 0.8901, 0.8812], ["O", 0.7186, 0.3154, 0.7916], ["N", 0.6506, 0.9773, 0.6612], ["O", 0.0567, 0.2739, 0.7739], ["N", 0.0281, 0.0219, 0.9617], ["Sr", 0.6471, 0.1665, 0.9312], ["Ta", 0.9192, 0.7326, 0.759], ["Ta", 0.9475, 0.5807, 0.9341], ["Ta", 0.3149, 0.8357, 0.9362], ["O", 0.5058, 0.9942, 0.6169], ["O", 0.8823, 0.2704, 0.8421], ["Sr", 0.3217, 0.4585, 0.7701], ["Ta", 0.6747, 0.4946, 0.6357], ["O", 0.4185, 0.7884, 0.8556], ["O", 0.3372, 0.1789, 0.6171], ["O", 0.6135, 0.3883, 0.7409], ["O", 0.3722, 0.8217, 0.7625], ["O", 0.3473, 0.1753, 0.9672], ["N", 0.3322, 0.0032, 0.9153], ["Ta", 0.3322, 0.1695, 0.8847], ["O", 0.768, 0.9851, 0.755], ["N", 0.4566, 0.4889, 0.967], ["O", 0.634, 0.3503, 0.9621], ["N", 0.1352, 0.6912, 0.9176], ["O", 0.6476, 0.0882, 0.8822], ["O", 0.9913, 0.6064, 0.7572], ["Ta", 0.948, 0.0677, 0.7745], ["N", 0.2808, 0.2532, 0.9227], ["Ta", 0.8142, 0.9695, 0.6394], ["O", 0.763, 0.2702, 0.6722], ["Sr", 0.0563, 0.6975, 0.6529], ["O", 0.0578, 0.3383, 0.888], ["N", 0.6582, 0.8111, 0.9631], ["Ta", 0.1895, 0.0513, 0.9386], ["O", 0.8602, 0.6707, 0.9619], ["O", 0.8296, 0.7026, 0.7246], ["N", 0.3037, 0.5985, 0.8075], ["O", 0.7669, 0.4346, 0.8604], ["Sr", 0.6182, 0.1853, 0.8381], ["Sr", 0.2693, 0.6933, 0.7158], ["O", 0.986, 0.0067, 0.6165], ["Ta", 0.356, 0.7948, 0.8018], ["N", 0.997, 0.5007, 0.9642], ["Sr", 0.9757, 0.1087, 0.8616], ["N", 0.3279, 0.6697, 0.963], ["O", 0.08, 0.5611, 0.8528], ["O", 0.1748, 0.8598, 0.6173], ["N", 0.834, 0.1567, 0.6206], ["N", 0.4571, 0.6577, 0.6658], ["Sr", 0.4567, 0.423, 0.7044], ["O", 0.6807, 0.5067, 0.6747], ["Ta", 0.4959, 0.6715, 0.9441], ["Ta", 0.3597, 0.4998, 0.6387], ["O", 0.0952, 0.0049, 0.9003], ["O", 0.276, 0.3516, 0.6651], ["N", 0.511, 0.4987, 0.6173]]}, "structure_after_r2scan": {"lattice_angstrom": [[9.228, 5.328, 0.0], [-9.228, 5.328, 0.0], [0.0, 0.0, 47.107]], "sites_fractional": [["Si", 0.0015, 0.4994, 0.5844], ["Si", 0.1691, 0.8392, 0.5836], ["Si", 0.0005, 0.0012, 0.5813], ["Si", 0.169, 0.3369, 0.5815], ["Si", 0.3325, 0.6666, 0.5807], ["Si", 0.3358, 0.1686, 0.5833], ["Si", 0.5032, 0.4987, 0.5802], ["Si", 0.6648, 0.8284, 0.5798], ["Si", 0.4978, 0.9985, 0.5811], ["Si", 0.6672, 0.331, 0.5812], ["Si", 0.8369, 0.6662, 0.5829], ["Si", 0.8366, 0.1659, 0.5818], ["C", 0.1665, 0.6681, 0.5696], ["C", 0.3349, 0.0019, 0.5685], ["C", 0.1675, 0.1683, 0.5691], ["C", 0.3362, 0.5017, 0.568], ["C", 0.4996, 0.8325, 0.5682], ["C", 0.5018, 0.3326, 0.5679], ["C", 0.6695, 0.6657, 0.568], ["C", 0.8322, 0.9983, 0.5682], ["C", 0.6681, 0.1644, 0.5688], ["C", 0.8356, 0.4991, 0.569], ["C", 0.0009, 0.8345, 0.569], ["C", 0.0007, 0.3334, 0.569], ["Si", 0.166, 0.6669, 0.5291], ["Si", 0.3333, 0.0003, 0.5287], ["Si", 0.1669, 0.1668, 0.5287], ["Si", 0.3338, 0.5001, 0.528], ["Si", 0.4993, 0.8331, 0.528], ["Si", 0.5002, 0.3329, 0.5282], ["Si", 0.6676, 0.6662, 0.5281], ["Si", 0.8333, 0.9999, 0.5281], ["Si", 0.667, 0.1664, 0.5283], ["Si", 0.8341, 0.5001, 0.5289], ["Si", 0.0001, 0.8333, 0.5288], ["Si", 0.9997, 0.3333, 0.5287], ["C", 0.1667, 0.5, 0.515], ["C", 0.3333, 0.8333, 0.515], ["C", 0.1667, 1.0, 0.515], ["C", 0.3333, 0.3333, 0.515], ["C", 0.5, 0.6667, 0.515], ["C", 0.5, 0.1667, 0.515], ["C", 0.6667, 0.5, 0.515], ["C", 0.8333, 0.8333, 0.515], ["C", 0.6667, 1.0, 0.515], ["C", 0.8333, 0.3333, 0.515], ["C", 0.0, 0.6667, 0.515], ["C", 0.0, 0.1667, 0.515], ["Si", 0.1667, 0.5, 0.4748], ["Si", 0.3333, 0.8333, 0.4748], ["Si", 0.1667, 1.0, 0.4748], ["Si", 0.3333, 0.3333, 0.4748], ["Si", 0.5, 0.6667, 0.4748], ["Si", 0.5, 0.1667, 0.4748], ["Si", 0.6667, 0.5, 0.4748], ["Si", 0.8333, 0.8333, 0.4748], ["Si", 0.6667, 1.0, 0.4748], ["Si", 0.8333, 0.3333, 0.4748], ["Si", 0.0, 0.6667, 0.4748], ["Si", 0.0, 0.1667, 0.4748], ["C", 0.1667, 0.6667, 0.4615], ["C", 0.3333, 0.0, 0.4615], ["C", 0.1667, 0.1667, 0.4615], ["C", 0.3333, 0.5, 0.4615], ["C", 0.5, 0.8333, 0.4615], ["C", 0.5, 0.3333, 0.4615], ["C", 0.6667, 0.6667, 0.4615], ["C", 0.8333, 0.0, 0.4615], ["C", 0.6667, 0.1667, 0.4615], ["C", 0.8333, 0.5, 0.4615], ["C", 0.0, 0.8333, 0.4615], ["C", 0.0, 0.3333, 0.4615], ["Si", 0.1667, 0.6667, 0.4214], ["Si", 0.3333, 0.0, 0.4214], ["Si", 0.1667, 0.1667, 0.4214], ["Si", 0.3333, 0.5, 0.4214], ["Si", 0.5, 0.8333, 0.4214], ["Si", 0.5, 0.3333, 0.4214], ["Si", 0.6667, 0.6667, 0.4214], ["Si", 0.8333, 0.0, 0.4214], ["Si", 0.6667, 0.1667, 0.4214], ["Si", 0.8333, 0.5, 0.4214], ["Si", 0.0, 0.8333, 0.4214], ["Si", 0.0, 0.3333, 0.4214], ["C", 1.0, 0.5, 0.4081], ["C", 0.1667, 0.8333, 0.4081], ["C", 0.0, 0.0, 0.4081], ["C", 0.1667, 0.3333, 0.4081], ["C", 0.3333, 0.6667, 0.4081], ["C", 0.3333, 0.1667, 0.4081], ["C", 0.5, 0.5, 0.4081], ["C", 0.6667, 0.8333, 0.4081], ["C", 0.5, 1.0, 0.4081], ["C", 0.6667, 0.3333, 0.4081], ["C", 0.8333, 0.6667, 0.4081], ["C", 0.8333, 0.1667, 0.4081], ["Si", 1.0, 0.5, 0.3679], ["Si", 0.1667, 0.8333, 0.3679], ["Si", 0.0, 0.0, 0.3679], ["Si", 0.1667, 0.3333, 0.3679], ["Si", 0.3333, 0.6667, 0.3679], ["Si", 0.3333, 0.1667, 0.3679], ["Si", 0.5, 0.5, 0.3679], ["Si", 0.6667, 0.8333, 0.3679], ["Si", 0.5, 1.0, 0.3679], ["Si", 0.6667, 0.3333, 0.3679], ["Si", 0.8333, 0.6667, 0.3679], ["Si", 0.8333, 0.1667, 0.3679], ["C", 0.1667, 0.6667, 0.3546], ["C", 0.3333, 0.0, 0.3546], ["C", 0.1667, 0.1667, 0.3546], ["C", 0.3333, 0.5, 0.3546], ["C", 0.5, 0.8333, 0.3546], ["C", 0.5, 0.3333, 0.3546], ["C", 0.6667, 0.6667, 0.3546], ["C", 0.8333, 0.0, 0.3546], ["C", 0.6667, 0.1667, 0.3546], ["C", 0.8333, 0.5, 0.3546], ["C", 0.0, 0.8333, 0.3546], ["C", 0.0, 0.3333, 0.3546], ["H", 0.1667, 0.6667, 0.3318], ["H", 0.3333, 0.0, 0.3318], ["H", 0.1667, 0.1667, 0.3318], ["H", 0.3333, 0.5, 0.3318], ["H", 0.5, 0.8333, 0.3318], ["H", 0.5, 0.3333, 0.3318], ["H", 0.6667, 0.6667, 0.3318], ["H", 0.8333, 0.0, 0.3318], ["H", 0.6667, 0.1667, 0.3318], ["H", 0.8333, 0.5, 0.3318], ["H", 0.0, 0.8333, 0.3318], ["H", 0.0, 0.3333, 0.3318], ["Si", 0.9983, 0.4996, 0.9996], ["Si", 0.1668, 0.8378, 0.0003], ["Si", 0.9981, 0.9999, 0.9977], ["Si", 0.1672, 0.3339, 0.0089], ["Si", 0.3289, 0.6676, 0.9995], ["Si", 0.3373, 0.1671, 0.0019], ["Si", 0.4938, 0.4973, 0.0018], ["Si", 0.6646, 0.8289, 0.9988], ["Si", 0.4953, 0.9946, 0.9993], ["Si", 0.66, 0.3357, 0.9975], ["Si", 0.8367, 0.6646, 0.9972], ["Si", 0.8292, 0.1628, 0.997], ["C", 0.1641, 0.6687, 0.0131], ["C", 0.3331, 0.9997, 0.0143], ["C", 0.1665, 0.1652, 0.0134], ["C", 0.3308, 0.5032, 0.0152], ["C", 0.4993, 0.8314, 0.0133], ["C", 0.4989, 0.3339, 0.0143], ["C", 0.6678, 0.6636, 0.0124], ["C", 0.8317, 0.999, 0.0118], ["C", 0.6639, 0.1675, 0.0108], ["C", 0.83, 0.4976, 0.0123], ["C", 0.9981, 0.8339, 0.0122], ["C", 0.997, 0.3303, 0.0129], ["Si", 0.1664, 0.6679, 0.0531], ["Si", 0.3338, 0.9996, 0.0537], ["Si", 0.1663, 0.1653, 0.0543], ["Si", 0.3336, 0.5018, 0.0549], ["Si", 0.5, 0.8333, 0.053], ["Si", 0.5011, 0.3335, 0.0538], ["Si", 0.668, 0.6661, 0.0527], ["Si", 0.8324, 0.9991, 0.0524], ["Si", 0.666, 0.1666, 0.0521], ["Si", 0.8321, 0.4999, 0.0526], ["Si", 0.9986, 0.8328, 0.0527], ["Si", 0.9986, 0.3325, 0.054], ["C", 0.1667, 0.5, 0.0667], ["C", 0.3333, 0.8333, 0.0667], ["C", 0.1667, 1.0, 0.0667], ["C", 0.3333, 0.3333, 0.0667], ["C", 0.5, 0.6667, 0.0667], ["C", 0.5, 0.1667, 0.0667], ["C", 0.6667, 0.5, 0.0667], ["C", 0.8333, 0.8333, 0.0667], ["C", 0.6667, 1.0, 0.0667], ["C", 0.8333, 0.3333, 0.0667], ["C", 0.0, 0.6667, 0.0667], ["C", 0.0, 0.1667, 0.0667], ["Si", 0.1667, 0.5, 0.1069], ["Si", 0.3333, 0.8333, 0.1069], ["Si", 0.1667, 1.0, 0.1069], ["Si", 0.3333, 0.3333, 0.1069], ["Si", 0.5, 0.6667, 0.1069], ["Si", 0.5, 0.1667, 0.1069], ["Si", 0.6667, 0.5, 0.1069], ["Si", 0.8333, 0.8333, 0.1069], ["Si", 0.6667, 1.0, 0.1069], ["Si", 0.8333, 0.3333, 0.1069], ["Si", 0.0, 0.6667, 0.1069], ["Si", 0.0, 0.1667, 0.1069], ["C", 0.1667, 0.6667, 0.1203], ["C", 0.3333, 0.0, 0.1203], ["C", 0.1667, 0.1667, 0.1203], ["C", 0.3333, 0.5, 0.1203], ["C", 0.5, 0.8333, 0.1203], ["C", 0.5, 0.3333, 0.1203], ["C", 0.6667, 0.6667, 0.1203], ["C", 0.8333, 0.0, 0.1203], ["C", 0.6667, 0.1667, 0.1203], ["C", 0.8333, 0.5, 0.1203], ["C", 0.0, 0.8333, 0.1203], ["C", 0.0, 0.3333, 0.1203], ["Si", 0.1667, 0.6667, 0.1604], ["Si", 0.3333, 0.0, 0.1604], ["Si", 0.1667, 0.1667, 0.1604], ["Si", 0.3333, 0.5, 0.1604], ["Si", 0.5, 0.8333, 0.1604], ["Si", 0.5, 0.3333, 0.1604], ["Si", 0.6667, 0.6667, 0.1604], ["Si", 0.8333, 0.0, 0.1604], ["Si", 0.6667, 0.1667, 0.1604], ["Si", 0.8333, 0.5, 0.1604], ["Si", 0.0, 0.8333, 0.1604], ["Si", 0.0, 0.3333, 0.1604], ["C", 1.0, 0.5, 0.1736], ["C", 0.1667, 0.8333, 0.1736], ["C", 0.0, 0.0, 0.1736], ["C", 0.1667, 0.3333, 0.1736], ["C", 0.3333, 0.6667, 0.1736], ["C", 0.3333, 0.1667, 0.1736], ["C", 0.5, 0.5, 0.1736], ["C", 0.6667, 0.8333, 0.1736], ["C", 0.5, 1.0, 0.1736], ["C", 0.6667, 0.3333, 0.1736], ["C", 0.8333, 0.6667, 0.1736], ["C", 0.8333, 0.1667, 0.1736], ["Si", 1.0, 0.5, 0.2138], ["Si", 0.1667, 0.8333, 0.2138], ["Si", 0.0, 0.0, 0.2138], ["Si", 0.1667, 0.3333, 0.2138], ["Si", 0.3333, 0.6667, 0.2138], ["Si", 0.3333, 0.1667, 0.2138], ["Si", 0.5, 0.5, 0.2138], ["Si", 0.6667, 0.8333, 0.2138], ["Si", 0.5, 1.0, 0.2138], ["Si", 0.6667, 0.3333, 0.2138], ["Si", 0.8333, 0.6667, 0.2138], ["Si", 0.8333, 0.1667, 0.2138], ["C", 0.1667, 0.6667, 0.2272], ["C", 0.3333, 0.0, 0.2272], ["C", 0.1667, 0.1667, 0.2272], ["C", 0.3333, 0.5, 0.2272], ["C", 0.5, 0.8333, 0.2272], ["C", 0.5, 0.3333, 0.2272], ["C", 0.6667, 0.6667, 0.2272], ["C", 0.8333, 0.0, 0.2272], ["C", 0.6667, 0.1667, 0.2272], ["C", 0.8333, 0.5, 0.2272], ["C", 0.0, 0.8333, 0.2272], ["C", 0.0, 0.3333, 0.2272], ["H", 0.1667, 0.6667, 0.2499], ["H", 0.3333, 0.0, 0.2499], ["H", 0.1667, 0.1667, 0.2499], ["H", 0.3333, 0.5, 0.2499], ["H", 0.5, 0.8333, 0.2499], ["H", 0.5, 0.3333, 0.2499], ["H", 0.6667, 0.6667, 0.2499], ["H", 0.8333, 0.0, 0.2499], ["H", 0.6667, 0.1667, 0.2499], ["H", 0.8333, 0.5, 0.2499], ["H", 0.0, 0.8333, 0.2499], ["H", 0.0, 0.3333, 0.2499], ["Sr", 0.2531, 0.0672, 0.8092], ["Ta", 0.6783, 0.1623, 0.6397], ["O", 0.8688, 0.3911, 0.9122], ["N", 0.8287, 0.6534, 0.6196], ["O", 0.2176, 0.8171, 0.8132], ["Sr", 0.1874, 0.0593, 0.6529], ["O", 0.2478, 0.2269, 0.8588], ["O", 0.1823, 0.8627, 0.9652], ["O", 0.5648, 0.9245, 0.8106], ["Sr", 0.0236, 0.3363, 0.6572], ["O", 0.3626, 0.0549, 0.8551], ["O", 0.3849, 0.0679, 0.7613], ["N", 0.0646, 0.9408, 0.7615], ["Ta", 0.6578, 0.4974, 0.8827], ["Ta", 0.4571, 0.8217, 0.6477], ["O", 0.3263, 0.84, 0.669], ["O", 0.1744, 0.8171, 0.7222], ["O", 0.4685, 0.339, 0.7942], ["O", 0.4545, 0.5712, 0.7287], ["O", 0.8928, 0.9419, 0.671], ["N", 0.548, 0.5516, 0.9147], ["O", 0.1833, 0.3646, 0.616], ["N", 0.6645, 0.3202, 0.6184], ["Sr", 0.6938, 0.7631, 0.8188], ["O", 0.7312, 0.8592, 0.8747], ["O", 0.8368, 0.1688, 0.9628], ["O", 0.836, 0.6281, 0.9017], ["O", 0.006, 0.4949, 0.6186], ["Ta", 0.2312, 0.9957, 0.736], ["Sr", 0.1834, 0.7958, 0.8677], ["Ta", 0.6489, 0.4057, 0.7778], ["Ta", 0.4732, 0.3658, 0.9373], ["O", 0.476, 0.9771, 0.9651], ["Sr", 0.0684, 0.3244, 0.9387], ["O", 0.2643, 0.1225, 0.7061], ["Ta", 0.9327, 0.3897, 0.8714], ["N", 0.775, 0.6167, 0.7837], ["O", 0.6587, 0.8184, 0.6154], ["Sr", 0.5983, 0.0318, 0.7642], ["N", 0.5267, 0.2989, 0.8982], ["Sr", 0.3106, 0.4914, 0.8596], ["N", 0.4685, 0.7997, 0.9154], ["Sr", 0.8451, 0.4569, 0.7097], ["O", 0.0689, 0.5219, 0.6869], ["O", 0.5844, 0.5543, 0.8533], ["Sr", 0.0107, 0.431, 0.8006], ["O", 0.3436, 0.6662, 0.6166], ["Sr", 0.8362, 0.8304, 0.9247], ["N", 0.9409, 0.9885, 0.8124], ["Sr", 0.6879, 0.7676, 0.7118], ["Ta", 0.5653, 0.8744, 0.8802], ["O", 0.7237, 0.2894, 0.7907], ["N", 0.6497, 0.9777, 0.6604], ["O", 0.0733, 0.2493, 0.7737], ["N", 0.0265, 0.0168, 0.9616], ["Sr", 0.6435, 0.1567, 0.9311], ["Ta", 0.9423, 0.7104, 0.7591], ["Ta", 0.9443, 0.5693, 0.9343], ["Ta", 0.3138, 0.8275, 0.9364], ["O", 0.5033, 0.9929, 0.6167], ["O", 0.8811, 0.254, 0.842], ["Sr", 0.3356, 0.448, 0.7713], ["Ta", 0.6741, 0.4928, 0.6362], ["O", 0.4105, 0.7742, 0.855], ["O", 0.3404, 0.178, 0.6169], ["O", 0.6242, 0.3689, 0.7395], ["O", 0.3863, 0.786, 0.7647], ["O", 0.3469, 0.1699, 0.9671], ["N", 0.332, 0.9942, 0.9155], ["Ta", 0.3284, 0.1535, 0.8852], ["O", 0.7804, 0.9584, 0.7552], ["N", 0.4535, 0.4834, 0.9668], ["O", 0.6324, 0.3441, 0.9623], ["N", 0.1318, 0.6831, 0.9183], ["O", 0.6468, 0.0724, 0.8822], ["O", 0.9913, 0.5659, 0.7579], ["Ta", 0.9602, 0.044, 0.7749], ["N", 0.2768, 0.2441, 0.9228], ["Ta", 0.8076, 0.962, 0.6391], ["O", 0.7652, 0.2703, 0.6713], ["Sr", 0.0555, 0.682, 0.6521], ["O", 0.0572, 0.3269, 0.8878], ["N", 0.6566, 0.804, 0.9628], ["Ta", 0.1868, 0.0424, 0.9393], ["O", 0.8588, 0.6632, 0.962], ["O", 0.8547, 0.6865, 0.7249], ["N", 0.2999, 0.5708, 0.8099], ["O", 0.7586, 0.413, 0.8612], ["Sr", 0.6192, 0.1668, 0.8372], ["Sr", 0.2847, 0.6662, 0.7139], ["O", 0.983, 0.0045, 0.6164], ["Ta", 0.3624, 0.7692, 0.8043], ["N", 0.9956, 0.4918, 0.9644], ["Sr", 0.9753, 0.0948, 0.8614], ["N", 0.3268, 0.6635, 0.9632], ["O", 0.0716, 0.5471, 0.8526], ["O", 0.1717, 0.8553, 0.6174], ["N", 0.8328, 0.1527, 0.62], ["N", 0.4532, 0.6579, 0.6659], ["Sr", 0.4534, 0.3806, 0.7042], ["O", 0.6824, 0.5077, 0.6754], ["Ta", 0.4938, 0.6642, 0.9441], ["Ta", 0.359, 0.4972, 0.6394], ["O", 0.0964, 0.9944, 0.9005], ["O", 0.2797, 0.3484, 0.6657], ["N", 0.5116, 0.498, 0.6177]]}, "definitions": "The barrier for holes is the channel's valence edge less the insulator's, and that for electrons is the insulator's conduction edge less the channel's. By our own rule, the glass's valence edge passes over one filled level for every 20 anions, which in oxides usually puts it 0.2 to 0.7 eV under the highest, and with nitrogen can put it further. Its conduction edge passes over up to as many empty levels that are spread over fewer than ten atoms.", "run_times": ["r²SCAN and HSE06 on the channel's crystal (8 atoms): 8 s on 16 vCPUs (Intel Xeon).", "melt, quench and vibrations of the glass with PET-MAD, 6 runs (101 atoms): 1,736 to 1,939 s each on 4 vCPUs (AMD EPYC).", "r²SCAN relaxation of the glass in the DFT code, 6 runs (101 atoms): 140 to 644 s each on 16 vCPUs (AMD EPYC, Intel Xeon).", "levels of the glass in the DFT code, once with HSE06 and twice with dielectric-dependent PBE0, 6 runs (101 atoms): 223 to 635 s each on 16 vCPUs (AMD EPYC, Intel Xeon).", "melt and quench of the insulator on the channel with PET-MAD, 10 runs (274 atoms): 1,279 to 1,775 s each on 16 vCPUs (AMD EPYC).", "r²SCAN relaxation of the stack in the DFT code, 10 runs (370 atoms): 214 to 928 s each on 16 vCPUs (AMD EPYC, Intel Xeon)."]}